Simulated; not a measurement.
{"formula": "Sc3IrZn2", "space_group": "Cmmm", "property": "relaxed structure and formation energy", "method": {"name": "r²SCAN", "program": "dft", "known_error": "On alloys and other crystals with few anions or none in our tests, it missed measured formation enthalpies by 0.05 eV per atom and volumes by 1.5% on average. Its competing phases and elements may have used any of our builds. Put on one zero, their energies agreed within 0.13 meV per atom in nine of ten, but about one magnetic run in fifty ended in another state."}, "notes": ["A learned potential took the relaxation's first steps, and DFT finished it. No distortion of lower symmetry was looked for, except any that an order of spins or orbitals brings, so the crystal may be unstable against one.", "The values with spin–orbit coupling rest on a further run, with no atom moved. All the others leave it out.", "The hull is built from a list of measured and predicted phases of these elements, in the same method. Most of those were relaxed by a learned potential and then loosely by DFT, which in a few left the potential's cell as it was.", "In our tests the cohesive energies of 22 transition metals missed by 0.4 eV per atom on average, and a compound carries its elements' errors in proportion.", "The states at the Fermi level are averaged over about 0.1 eV.", "A label such as Sc1 counts that element's sites, in the structure's order.", "The formation energy is relative to hcp Sc (ferromagnetic in r²SCAN, unlike the real metal; the moments lower that metal by about 40 meV per Sc atom), fcc Ir and hcp Zn.", "Our list of phases has no other structure of this formula, so none was compared."], "structure": {"cell": {"a": 4.664, "b": 13.935, "c": 3.275}, "sites": [["Sc", "2a", 0, 0, 0], ["Sc", "4i", 0, 0.3404, 0], ["Ir", "2c", 0.5, 0, 0.5], ["Zn", "4j", 0, 0.1707, 0.5]], "relaxed_in": "r²SCAN", "before_relaxation": {"source": "a calculated one from the Alexandria database", "space_group": "Cmmm", "cell": {"a": 4.646, "b": 13.878, "c": 3.366}, "sites": [["Sc", "2a", 0, 0, 0], ["Sc", "4i", 0, 0.3418, 0], ["Ir", "2c", 0.5, 0, 0.5], ["Zn", "4j", 0, 0.1713, 0.5]]}}, "values": {"formation_energy_eV_per_atom": -0.666, "energy_above_hull_meV_per_atom": 4, "cohesive_energy_eV_per_atom": 4.36, "band_gap_eV": 0.0, "states_at_fermi_level_per_eV_per_atom": 0.59, "unenhanced_sommerfeld_coefficient_mJ_per_K2_per_mol_of_atoms": 1.39, "density_g_per_cm3": 7.14, "volume_Å3_per_atom": 17.74, "magnetic_order": "none", "formation_energy_with_spin_orbit_eV_per_atom": -0.661, "band_gap_with_spin_orbit_eV": 0.0, "states_at_fermi_level_with_spin_orbit_per_eV_per_atom": 0.6, "dimensions_of_bonding": 3, "is_polar": false, "nearest_neighbours_Å": {"Sc–Ir": 2.76, "Sc–Zn": 2.85}, "neighbours": {"Sc1": "4 Ir at 2.85 Å, 4 Zn at 2.89 Å and 6 Sc (4 at 3.22 and 2 at 3.27 Å)", "Sc2": "2 Ir at 2.76 Å, 6 Zn (4 at 2.85 and 2 at 2.88 Å) and 6 Sc (2 at 3.22, 2 at 3.27 and 2 at 3.43 Å)", "Ir": "8 Sc (4 at 2.76 and 4 at 2.85 Å), 2 Ir at 3.27 Å and 4 Zn at 3.33 Å", "Zn": "8 Sc (4 at 2.85, 2 at 2.88 and 2 at 2.89 Å), 4 Zn (2 at 3.21 and 2 at 3.27 Å) and 2 Ir at 3.33 Å"}, "lowest_mixture_of_other_formulas": [{"formula": "Sc6IrZn5", "space_group": "Cmmm", "share_of_atoms": 0.714, "formation_energy_eV_per_atom": -0.55, "structure_is_from": "Alexandria"}, {"formula": "Sc4Ir3Zn", "space_group": "R-3m", "share_of_atoms": 0.286, "formation_energy_eV_per_atom": -0.968, "structure_is_by_analogy": true}], "energy_above_that_mixture_meV_per_atom": 4}, "notes_on_the_results": {"notes": ["The relaxed crystal is itself among the listed phases, one from Alexandria.", "No lower state came from starting with parallel or opposed spins."]}, "run_times": {"relaxation_and_ground_state": ["The learned potential PET-MAD, first guess at the structure, which DFT may not use (6 atoms): 10 s on 4 vCPUs (Intel Xeon).", "r²SCAN single point, 11 runs: from 11 s (6 atoms, 288 k-points, light settings) to 45 s (12 atoms, 144 k-points, spin-polarised, light settings) on 4 vCPUs (AMD EPYC), summing to 4.5 min.", "r²SCAN relaxation (6 atoms, 336 k-points, 7 steps): 28 s on 4 vCPUs (AMD EPYC).", "r²SCAN single point with band energies (6 atoms, 384 k-points, bands at 318 k-points): 9 s on 16 vCPUs (AMD EPYC).", "r²SCAN single point with density of states (6 atoms, 243 k-points, 1,944-point k-mesh for the density of states): 15 s on 4 vCPUs (AMD EPYC).", "r²SCAN+SOC single point with density of states (6 atoms, 243 k-points, 1,944-point k-mesh for the density of states): 21 s on 16 vCPUs (AMD EPYC).", "Together these used 30 vCPU-minutes."]}}